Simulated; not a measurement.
{"formula": "Ag2CuSbS4", "space_group": "I-42m", "property": "electric field gradients and quadrupole couplings", "method": {"name": "r²SCAN", "program": "dft", "known_error": "In our tests on 74 crystals, 83 quadrupole couplings of various elements lay typically 10% from the measured ones, and within 25% four times in five, though small ones can be far off."}, "notes": ["The gradients are for atoms at rest. Vzz is the tensor's principal value of largest size. A coupling is the size of eQVzz/h, for the isotope's tabulated quadrupole moment Q (Stone, IAEA, INDC(NDS)-0833, 2021).", "Spin–orbit coupling is left out, which can move the gradients at and beside Sb. In our tests it moved some heavy elements' by next to nothing, and Bi's in Bi₂Se₃ by over half.", "The remaining notes are on the crystal's structure and ground state.", "r²SCAN puts Cu's and Ag's filled d levels too high, so such a compound's gap is typically 0.6 to 1.1 eV too narrow, and can close."], "caution": "Some of these results are doubtful; see the notes after them.", "values": {"sites": {"Ag": {"Vzz_1e21_V_per_m2": -6.14, "asymmetry": 0.0}, "Cu": {"Vzz_1e21_V_per_m2": 3.76, "asymmetry": 0.0, "Vzz_axis": "along c", "isotope": "63Cu", "quadrupole_coupling_size_MHz": 20.0, "highest_NQR_line_MHz": 10.0}, "Sb": {"Vzz_1e21_V_per_m2": 1.01, "asymmetry": 0.0, "isotope": "121Sb", "quadrupole_coupling_size_MHz": 13.3, "highest_NQR_line_MHz": 3.98}, "S": {"Vzz_1e21_V_per_m2": 17.4, "asymmetry": 0.28, "isotope": "33S", "quadrupole_coupling_size_MHz": 29.2, "highest_NQR_line_MHz": 14.8}}}, "structure": {"cell": {"a": 5.452, "c": 12.05}, "sites": [["Ag", "4d", 0, 0.5, 0.25], ["Cu", "2a", 0, 0, 0], ["Sb", "2b", 0, 0, 0.5], ["S", "8i", 0.2422, 0.2422, 0.1125]], "relaxed_in": "r²SCAN", "starting_structure": "a calculated one from the Alexandria database"}, "ground_state": {"method": "r²SCAN", "program": "dft", "energy_above_hull_meV_per_atom": 33, "magnetic_order": "none"}, "notes_on_the_results": {"notes": ["By Löwdin's projections, Cu's d orbitals hold 9.76 electrons, and dxy + dx²−y² − (dxz + dyz)/2 − dz² is +0.05, with z along the axis of Vzz. These counts move charge from anions to cations, so they compare only between sites with like neighbours, and to about 0.03 electron. A positive imbalance makes Vzz more positive, but uneven p orbitals, which aren't counted, often outweigh it.", "At Ag, Sb and S, a coarser mesh of k-points may change the gradient by up to a quarter, or by 0.04 × 10²¹ V/m² where it is small."]}, "run_times": {"this_property": ["r²SCAN single point with electric field gradients (8 atoms, 2,304 k-points): 16 s on 16 vCPUs (AMD EPYC).", "r²SCAN single point with electric field gradients (8 atoms, 1,152 k-points): 31 s on 4 vCPUs (AMD EPYC).", "r²SCAN single point (8 atoms, 512 k-points): 20 s on 4 vCPUs (AMD EPYC).", "Together these used 7.7 vCPU-minutes."]}}